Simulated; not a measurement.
{"formula": "La3MoO6", "space_group": "R-3", "property": "infrared spectrum", "method": {"name": "r²SCAN+U (U = 2.7 eV on Mo), from the harmonic vibrations at Γ and the Born charges, with those charges from Berry phases, and with the electronic permittivity in HSE06", "program": "dft", "known_error": "In our tests of r²SCAN on 200 measured infrared and Raman lines of 41 crystals, half of the frequencies were within 1.6% and nine in ten within 7%, soft ones worst, but no intensity was compared with a measurement; none of those tests was on a magnet."}, "notes": ["In our tests HSE06's electronic permittivity was 5% below the measured one in MnO, and 7 to 25% below PBEsol+U's in four oxides.", "By symmetry, the optical modes are 9Ag + 9Eg, seen in Raman spectra alone; and 10Au + 10Eu, seen in infrared spectra alone.", "Only a few kinds of bond are examined in naming a mode's motion, so it may also stretch others.", "The magnetic order has less symmetry than the atoms, and the modes are averaged over its domains, so any splitting that it causes is left out.", "The lines are at their harmonic, transverse frequencies. Stability away from Γ wasn't calculated. Intensities are areas, averaged over directions and for a mole of the formula as it's written. A relative one has the largest as 100, and is null where symmetry forbids the line. Brackets give the direction of the field that is absorbed. Only the main shares of the kinetic energy are given.", "The remaining notes are on the crystal's structure and ground state.", "The gap in r²SCAN+U may be too narrow, but a U on Mo or W can also open a gap in a crystal that is really a metal.", "r²SCAN+U can choose the wrong magnetic order, or give one to a crystal that really has none."], "caution": "Some of these results are doubtful; see the notes after them.", "values": {"infrared_active_lines": 20, "strongest_line_cm-1": 303, "its_intensity_km_per_mol": 1492, "total_intensity_km_per_mol": 8875, "highest_polar_longitudinal_frequency_cm-1": 586, "lines": [{"frequency_cm-1": 81, "symmetry": "Eu (⊥ c)", "relative_intensity": 0, "raman_active": false, "kinetic_energy": "La 85%"}, {"frequency_cm-1": 90, "symmetry": "Au (∥ c)", "relative_intensity": 0, "raman_active": false, "kinetic_energy": "La 78%"}, {"frequency_cm-1": 96, "symmetry": "Ag", "relative_intensity": null, "raman_active": true, "kinetic_energy": "La 96%"}, {"frequency_cm-1": 117, "symmetry": "Eg", "relative_intensity": null, "raman_active": true, "kinetic_energy": "La 96%"}, {"frequency_cm-1": 124, "symmetry": "Ag", "relative_intensity": null, "raman_active": true, "kinetic_energy": "La 98%"}, {"frequency_cm-1": 132, "symmetry": "Eu (⊥ c)", "relative_intensity": 0, "raman_active": false, "kinetic_energy": "La 64%, Mo 29%"}, {"frequency_cm-1": 139, "symmetry": "Au (∥ c)", "relative_intensity": 4, "raman_active": false, "kinetic_energy": "La 59%, Mo 26%"}, {"frequency_cm-1": 146, "symmetry": "Eg", "relative_intensity": null, "raman_active": true, "kinetic_energy": "La 94%"}, {"frequency_cm-1": 166, "symmetry": "Au (∥ c)", "relative_intensity": 11, "raman_active": false, "kinetic_energy": "Mo 74%, La 20%"}, {"frequency_cm-1": 185, "symmetry": "Ag", "relative_intensity": null, "raman_active": true, "kinetic_energy": "La 94%"}, {"frequency_cm-1": 191, "symmetry": "Eu (⊥ c)", "relative_intensity": 37, "raman_active": false, "kinetic_energy": "Mo 54%, La 25%, O 21%"}, {"frequency_cm-1": 205, "symmetry": "Eg", "relative_intensity": null, "raman_active": true, "kinetic_energy": "La 82%, O 18%"}, {"frequency_cm-1": 206, "symmetry": "Eu (⊥ c)", "relative_intensity": 30, "raman_active": false, "kinetic_energy": "Mo 42%, La 39%, O 19%"}, {"frequency_cm-1": 207, "symmetry": "Au (∥ c)", "relative_intensity": 14, "raman_active": false, "kinetic_energy": "La 61%, O 24%"}, {"frequency_cm-1": 220, "symmetry": "Eg", "relative_intensity": null, "raman_active": true, "kinetic_energy": "O 78%, La 22%"}, {"frequency_cm-1": 250, "symmetry": "Ag", "relative_intensity": null, "raman_active": true, "kinetic_energy": "O 97%"}, {"frequency_cm-1": 262, "symmetry": "Eu (⊥ c)", "relative_intensity": 0, "raman_active": false, "kinetic_energy": "O 86%"}, {"frequency_cm-1": 285, "symmetry": "Au (∥ c)", "relative_intensity": 21, "raman_active": false, "kinetic_energy": "O 89%"}, {"frequency_cm-1": 287, "symmetry": "Eg", "relative_intensity": null, "raman_active": true, "kinetic_energy": "O 98%"}, {"frequency_cm-1": 297, "symmetry": "Ag", "relative_intensity": null, "raman_active": true, "kinetic_energy": "O 96%"}, {"frequency_cm-1": 300, "symmetry": "Au (∥ c)", "relative_intensity": 3, "raman_active": false, "kinetic_energy": "O 75%, Mo 21%"}, {"frequency_cm-1": 303, "symmetry": "Eu (⊥ c)", "relative_intensity": 100, "raman_active": false, "kinetic_energy": "O 87%"}, {"frequency_cm-1": 314, "symmetry": "Ag", "relative_intensity": null, "raman_active": true, "kinetic_energy": "O 97%"}, {"frequency_cm-1": 316, "symmetry": "Eu (⊥ c)", "relative_intensity": 98, "raman_active": false, "kinetic_energy": "O 80%, Mo 17%"}, {"frequency_cm-1": 317, "symmetry": "Ag", "relative_intensity": null, "raman_active": true, "kinetic_energy": "O 100%"}, {"frequency_cm-1": 326, "symmetry": "Eg", "relative_intensity": null, "raman_active": true, "kinetic_energy": "O 98%"}, {"frequency_cm-1": 330, "symmetry": "Au (∥ c)", "relative_intensity": 96, "raman_active": false, "kinetic_energy": "O 85%", "motion": "stretches Mo–O"}, {"frequency_cm-1": 349, "symmetry": "Au (∥ c)", "relative_intensity": 0, "raman_active": false, "kinetic_energy": "O 99%"}, {"frequency_cm-1": 359, "symmetry": "Eu (⊥ c)", "relative_intensity": 58, "raman_active": false, "kinetic_energy": "O 89%"}, {"frequency_cm-1": 379, "symmetry": "Eg", "relative_intensity": null, "raman_active": true, "kinetic_energy": "O 99%"}, {"frequency_cm-1": 390, "symmetry": "Au (∥ c)", "relative_intensity": 0, "raman_active": false, "kinetic_energy": "O 84%", "motion": "stretches Mo–O"}, {"frequency_cm-1": 401, "symmetry": "Eu (⊥ c)", "relative_intensity": 81, "raman_active": false, "kinetic_energy": "O 89%", "motion": "stretches Mo–O"}, {"frequency_cm-1": 437, "symmetry": "Eg", "relative_intensity": null, "raman_active": true, "kinetic_energy": "O 100%", "motion": "stretches Mo–O"}, {"frequency_cm-1": 458, "symmetry": "Au (∥ c)", "relative_intensity": 31, "raman_active": false, "kinetic_energy": "O 98%"}, {"frequency_cm-1": 507, "symmetry": "Eu (⊥ c)", "relative_intensity": 10, "raman_active": false, "kinetic_energy": "O 96%"}, {"frequency_cm-1": 517, "symmetry": "Eg", "relative_intensity": null, "raman_active": true, "kinetic_energy": "O 99%", "motion": "stretches Mo–O"}, {"frequency_cm-1": 545, "symmetry": "Ag", "relative_intensity": null, "raman_active": true, "kinetic_energy": "O 99%", "motion": "stretches Mo–O"}, {"frequency_cm-1": 565, "symmetry": "Ag", "relative_intensity": null, "raman_active": true, "kinetic_energy": "O 99%", "motion": "stretches Mo–O"}]}, "structure": {"cell": {"a": 10.1, "c": 11.221}, "sites": [["La", "18f", 0.0417, 0.2668, 0.2], ["Mo", "3a", 0, 0, 0], ["Mo", "3b", 0, 0, 0.5], ["O", "18f", 0.0279, 0.1851, 0.888], ["O", "18f", 0.0325, 0.2049, 0.405]], "relaxed_in": "r²SCAN+U (U = 2.7 eV on Mo)", "starting_structure": "a calculated one from the Alexandria database"}, "ground_state": {"method": "r²SCAN+U", "program": "dft", "energy_above_hull_meV_per_atom": 45, "magnetic_order": "antiferromagnetic", "kind_of_order_is_decided_in_this_method": false}, "notes_on_the_results": {"notes": ["The second strongest line, at 316 cm⁻¹, is 98% as strong as the strongest, so a small error could make them change places.", "The Born charges, as means over directions and each element's atoms, are 4.10 for La, 3.01 for Mo and −2.55 for O. A line's dipole needn't follow from the mean Born charges, since their principal values run from 2.06 to 3.72 for Mo and from −3.37 to −1.68 for O.", "The remaining notes are on the crystal's structure and ground state.", "The magnetic order is undecided, since the lowest states are too close to rank with confidence."]}, "run_times": {"this_property": ["r²SCAN+U finite-difference Γ-point phonons with their ground state (40 atoms, 24 k-points, spin-polarised): 2.2 h on 16 vCPUs (AMD EPYC).", "r²SCAN+U single point with Berry-phase polarisation, 61 runs (40 atoms, 45 k-points, spin-polarised): 6.0 to 16 min each on 16 vCPUs (AMD EPYC), summing to 9.2 h.", "HSE06 single point (40 atoms, 8 k-points, spin-polarised): 77 s on 16 vCPUs (AMD EPYC).", "HSE06 DFPT permittivity and Born charges with their ground state (40 atoms, 8 k-points, spin-polarised): 69 min on 32 vCPUs (AMD EPYC).", "Together these used 220 vCPU-hours."]}}